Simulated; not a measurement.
{"formula": "VCo2Rh", "space_group": "P4/mmm", "property": "Bader charges", "method": {"name": "r²SCAN, with Bader's analysis of the density", "program": "our DFT code", "known_error": "In our tests on over 100 crystals, our DFT code's and VASP's mean charges of an element differed by 0.01 e in the median, and by about 0.3 e at most, in perchlorates, where our DFT code's match a calculation with all the electrons."}, "notes": ["A Bader charge is not an oxidation state: in a salt it's usually smaller, and in an alloy it also counts how the atoms share the space.", "Our own script averages the atoms' charges, and gives any maximum of the density on a bond between two like atoms of a non-metal or metalloid to those atoms.", "Electrons between the atoms, as in an electride, count as an atom's unless the density has a maximum there.", "The remaining notes are on the crystal's structure and ground state.", "r²SCAN puts the magnetic metals Cr, Fe and Co too low in energy beside many of their compounds, so one that has been made can seem unstable, most of all where that element is among its competing phases.", "r²SCAN can give a metal moments that are too large, or that the real one lacks, and can choose the wrong order."], "structure": {"cell": {"a": 3.582, "c": 3.757}, "sites": [["V", "1a", 0, 0, 0], ["Co", "2e", 0, 0.5, 0.5], ["Rh", "1c", 0.5, 0.5, 0]], "relaxed_in": "r²SCAN", "starting_structure": "a calculated one from the Alexandria database"}, "values": {"mean_charges_e": {"V": 1.16, "Co": -0.14, "Rh": -0.88}, "mean_basin_volumes_Å3": {"V": 9.2, "Co": 11.6, "Rh": 15.9}}, "ground_state": {"method": "r²SCAN", "program": "our DFT code", "energy_above_hull_meV_per_atom": 43, "magnetic_order": "ferrimagnetic"}, "run_times": {"this_property": ["Our DFT code, r²SCAN single point with Bader charges (4 atoms, 4,056 k-points, spin-polarised): 95 s on 4 vCPUs (AMD EPYC)."]}}